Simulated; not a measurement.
{"formula": "Rb2PtBr4", "space_group": "I4/mmm", "property": "effective masses", "method": {"name": "r²SCAN+rVV10 without spin–orbit coupling or phonons, as the bare bands' conductivity masses, averaged over each edge's carriers at 300 K", "program": "The DFT code and BoltzTraP2 26.3.1", "known_error": "We have no test on bands as narrow as its holes', whose masses depend strongly on the functional, and whose real carriers often hop as small polarons, while in our tests the electrons' masses of 12 semiconductors were 8% off HSE06's."}, "notes": ["A carrier's mass is the harmonic mean over directions.", "The distance to the next band is the least at one k-point, among the states within 0.1 eV of the edge.", "Spin–orbit coupling on its heavy atoms can change the masses markedly.", "Values are capped at 50 mₑ. A heavier mass is only rough, and the interpolation's noise can make it far too light.", "Coordinates of k are in the reciprocal axes of the conventional cell.", "The remaining notes are on the crystal's structure and ground state.", "In our tests on compounds of Rh, Ir, Pd, Pt or Au with oxygen or a halogen, the gap in r²SCAN+rVV10 was typically 30 to 50% narrower than HSE06's, which may itself be too wide.", "With spin–orbit coupling a gap in r²SCAN+rVV10 is usually too narrow, so it needn't be nearer the real one than the gap without."], "structure": {"cell": {"a": 7.441, "c": 9.056}, "sites": [["Rb", "4d", 0, 0.5, 0.25], ["Pt", "2a", 0, 0, 0], ["Br", "8h", 0.233, 0.233, 0]], "relaxed_in": "r²SCAN+rVV10", "starting_structure": "a calculated one from the Alexandria database"}, "values": {"electron_mass_mₑ": 0.84, "electron_masses_by_direction_mₑ": {"in the ab plane": 0.56, "along c": "over 50"}, "electron_density_of_states_mass_mₑ": 2.4, "effective_density_of_conduction_states_at_300_K_per_cm3": 9.1e+19, "conduction_bottom_at": "zone-boundary point k = (0.5, 0.5, 0.5)", "distance_to_the_next_conduction_band_eV": 3.34, "hole_mass_mₑ": 8.1, "hole_masses_by_direction_mₑ": {"in the ab plane": 14, "along c": 4.5}, "hole_density_of_states_mass_mₑ": 9.4, "effective_density_of_valence_states_at_300_K_per_cm3": 7.3e+20, "valence_top_at": "zone-boundary point k = (0.5, 0.5, 0)", "distance_to_the_next_valence_band_eV": 0.0}, "ground_state": {"method": "r²SCAN+rVV10", "program": "dft", "energy_above_hull_meV_per_atom": 48, "magnetic_order": "none"}, "notes_on_the_results": {"notes": ["Electrons, whose edge lies at the zone-boundary point k = (0.5, 0.5, 0.5): 0.56 mₑ in the ab plane and 51 along c, with a harmonic mean of 0.84. Their density-of-states mass, with all bands and valleys, is 2.37 mₑ. At the edge's own wavevector, the next band lies 3.72 eV higher. Among the states within 0.1 eV of the edge, that vertical distance falls to about 3.34 eV."]}, "run_times": {"this_property": ["r²SCAN+rVV10 single point with band energies (7 atoms, 45 k-points, bands at 27 k-points): 15 s on 4 vCPUs (Intel Xeon).", "r²SCAN+rVV10 single point with band energies, 4 runs (7 atoms, 45 k-points): from 4 s (bands at 114 k-points) to 16 s (bands at 320 k-points) on 16 vCPUs, summing to 40 s.", "BoltzTraP2, band interpolation and Boltzmann transport (7 atoms, 4 bands, 281 irreducible k-points): 5 s on 4 vCPUs (Intel Xeon).", "Together these used 12 vCPU-minutes."]}}